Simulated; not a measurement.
{"formula": "Y5RuSb2", "space_group": "Pnma", "property": "Mössbauer parameters", "of": {"nucleus": "99Ru"}, "method": {"name": "r²SCAN+rVV10", "program": "dft", "known_error": "In our tests its isomer shifts missed 11 measured ones by 0.06 mm/s on average, of a range of 1.9."}, "notes": ["The parameters are for atoms at rest. Velocities are for the γ ray of 89.4 keV. The coupling is eQVzz, for the excited level's tabulated quadrupole moment Q of +231 mb (Stone, IAEA, INDC(NDS)-0833, 2021).", "The isomer shift is against Ru metal, from the density at the nucleus by a straight line that is fitted to the measured shifts of 11 sites. Four of those are complex ions, which we calculated in salts of our own choice. We haven't compared this nucleus's calculated couplings with measured ones.", "Spin–orbit coupling is left out, which can move the gradients at and beside Sb. In our tests it moved some heavy elements' by next to nothing, and Bi's in Bi₂Se₃ by over half."], "structure": {"cell": {"a": 12.212, "b": 8.889, "c": 7.851}, "sites": [["Y", "4c", 0.0027, 0.25, 0.0446], ["Y", "4c", 0.1954, 0.25, 0.6312], ["Y", "4c", 0.2914, 0.25, 0.1593], ["Y", "8d", 0.0673, 0.5357, 0.3217], ["Ru", "4c", 0.0106, 0.25, 0.4316], ["Sb", "8d", 0.1718, 0.0064, 0.9333]], "relaxed_in": "r²SCAN+rVV10", "starting_structure": "a guess, made by putting other elements into another crystal's structure, and relaxing or resizing it with learned potentials"}, "values": {"sites": {"Ru": {"isomer_shift_mm_per_s": 0.33, "quadrupole_coupling_mm_per_s": 0.54, "Vzz_1e21_V_per_m2": 6.95, "asymmetry": 0.34, "Vzz_axis": "along b"}}}, "ground_state": {"method": "r²SCAN+rVV10", "program": "dft", "energy_above_hull_meV_per_atom": 0, "magnetic_order": "none"}, "notes_on_the_results": {"notes": ["By Löwdin's projections, Ru's d orbitals hold 7.55 electrons, and dxy + dx²−y² − (dxz + dyz)/2 − dz² is −0.01, with z along the axis of Vzz. These counts move charge from anions to cations, so they compare only between sites with like neighbours, and to about 0.03 electron. A positive imbalance makes Vzz more positive, but uneven p orbitals, which aren't counted, often outweigh it."]}, "run_times": {"this_property": ["r²SCAN+rVV10 single point with electric field gradients, 2 runs (32 atoms): 52 s (72 k-points) and 63 s (120 k-points) on 16 vCPUs (Intel Xeon).", "r²SCAN+rVV10 single point (32 atoms, 120 k-points): 81 s on 16 vCPUs (Intel Xeon).", "Together these used 52 vCPU-minutes."]}}